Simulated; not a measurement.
{"series": "2 F, at the vacancy that O233 leaves in a stack of orthorhombic HfO₂(100) on amorphous SiO₂, and in stacks of the same bonding, by the share of Zr among Hf and Zr", "what_changes": "the share of Zr among Hf and Zr", "about": "These values are gathered from the members' own records, and the series may have further members that aren't given here. A pair of members is compared in the methods that have both. The methods disagree on it if two put it in opposite orders, each by more than any stated margin, and it's otherwise too close to tell if one is within that margin. Signs are counted likewise. A percentage is null where the mean size is within the margin. Agreement between methods doesn't show that they're right.", "quantities": [{"quantity": "the binding energy against the free atoms or radicals, in eV, with the Fermi level at mid-gap in the material that each member names", "methods_and_checks": [{"for": ["0%: a vacancy of O, with orthorhombic HfO₂"], "about": "Plane-wave PAW DFT, with waves that fade out about a cutoff of 510 eV and end at 561, the one k-point (¼, ¼, ¼) and 0.01 eV of Gaussian smearing. The meta-GGA r²SCAN and the screened hybrid HSE06 each relaxed all the atoms, at a fixed lattice. The learned potential PET-MAD proposed the forms. Each defect is in its lowest held charge, and a group such as OH is whole unless a note says otherwise. A layer's band edges are calculated apart, in the same functional on a k-mesh, and lined up by the potential at its inner atoms. They are the bulk material's, and lack a thin layer's confinement, though a monolayer's are those of the lone sheet. A crystal's have r²SCAN's shift from spin–orbit coupling, which nothing else has, and a glass's lie in the tails of its bands. Against 10 measured activation energies of H₂'s reaction with dangling bonds and of the H's loss, with zero-point terms, HSE06 was 0.35 eV off on average (16% of their size). That missed our marks, but beat predicting no change between like cases. The others' mean misses were: HISS 0.36 eV (17%), r²SCAN 0.39 eV (18%). At the Si and Ge of a channel, its barriers counted from H₂ in the gas were on average 0.33 eV too low (21%), and its energies to free an H atom 0.48 eV too high (18%). Some of the measured barriers count from H₂ dissolved in the oxide, which could move that first error by 0.1 eV (6%) either way. Those are all in Si, SiGe, SiC or SiO₂, and no other material's, passivant's or step's energy was checked. r²SCAN's anharmonic X–H stretches were on average 2.6% from 12 measured ones, some of them on free surfaces. That failed our check, as it did no better between like cases than predicting no change. Against 10 measured levels of dangling bonds at Si and SiC under SiO₂, HSE06 was 0.58 eV off on average (28% of the gap). That failed our check, as it did no better between like cases than predicting no change. On Si its +1/0 levels were on average 0.31 eV too low (28%), and its 0/−1 levels 0.13 eV too high (12%). On SiC those of a C adatom over a second-layer C, which may not be the measured centre, were 2.01 eV too high (62%). Against 46 measured levels of main-group defects in bulk crystals, placed in the middle of such stacks' channels, HSE06 gave a value for 43, and was 0.13 eV off on average (7% of the gap). That missed our marks, but beat predicting no change between like cases. Against 24 measured levels of transition metals placed likewise, HSE06 was 0.18 eV off on average (13% of the gap). That passed our check. Against 9 measured levels in insulators, which are less surely assigned, HSE06 gave a value for 7, and was 0.54 eV off on average (8% of the insulator's calculated gap), mostly too low. That missed our marks, but beat predicting no change between like cases. Against 36 measured valence offsets at insulators, HSE06 was 0.73 eV off on average (36% of their size), mostly too low. That missed our marks, but beat predicting no change between like cases. HSE06's isotropic hyperfine couplings were a median of 22% from 9 measured ones. That missed our marks, but beat predicting no change between like cases. For orthorhombic HfO₂(100) on amorphous SiO₂, the HSE06 barrier for holes from orthorhombic HfO₂ into amorphous SiO₂, as a mean over its interfaces, is 0.52 eV (52%) under the median of 2 laboratories' measurements."}, {"for": ["50%: a vacancy of O, with orthorhombic Hf₀.₅Zr₀.₅O₂"], "about": "Plane-wave PAW DFT, with waves that fade out about a cutoff of 510 eV and end at 561, the one k-point (¼, ¼, ¼) and 0.01 eV of Gaussian smearing. The meta-GGA r²SCAN and the screened hybrid HSE06 each relaxed all the atoms, at a fixed lattice. The learned potential PET-MAD proposed the forms. Each defect is in its lowest held charge, and a group such as OH is whole unless a note says otherwise. A layer's band edges are calculated apart, in the same functional on a k-mesh, and lined up by the potential at its inner atoms. They are the bulk material's, and lack a thin layer's confinement, though a monolayer's are those of the lone sheet. A crystal's have r²SCAN's shift from spin–orbit coupling, which nothing else has, and a glass's lie in the tails of its bands. Against 10 measured activation energies of H₂'s reaction with dangling bonds and of the H's loss, with zero-point terms, HSE06 was 0.35 eV off on average (16% of their size). That missed our marks, but beat predicting no change between like cases. The others' mean misses were: HISS 0.36 eV (17%), r²SCAN 0.39 eV (18%). At the Si and Ge of a channel, its barriers counted from H₂ in the gas were on average 0.33 eV too low (21%), and its energies to free an H atom 0.48 eV too high (18%). Some of the measured barriers count from H₂ dissolved in the oxide, which could move that first error by 0.1 eV (6%) either way. Those are all in Si, SiGe, SiC or SiO₂, and no other material's, passivant's or step's energy was checked. r²SCAN's anharmonic X–H stretches were on average 2.6% from 12 measured ones, some of them on free surfaces. That failed our check, as it did no better between like cases than predicting no change. Against 10 measured levels of dangling bonds at Si and SiC under SiO₂, HSE06 was 0.58 eV off on average (28% of the gap). That failed our check, as it did no better between like cases than predicting no change. On Si its +1/0 levels were on average 0.31 eV too low (28%), and its 0/−1 levels 0.13 eV too high (12%). On SiC those of a C adatom over a second-layer C, which may not be the measured centre, were 2.01 eV too high (62%). Against 46 measured levels of main-group defects in bulk crystals, placed in the middle of such stacks' channels, HSE06 gave a value for 43, and was 0.13 eV off on average (7% of the gap). That missed our marks, but beat predicting no change between like cases. Against 24 measured levels of transition metals placed likewise, HSE06 was 0.18 eV off on average (13% of the gap). That passed our check. Against 9 measured levels in insulators, which are less surely assigned, HSE06 gave a value for 7, and was 0.54 eV off on average (8% of the insulator's calculated gap), mostly too low. That missed our marks, but beat predicting no change between like cases. Against 36 measured valence offsets at insulators, HSE06 was 0.73 eV off on average (36% of their size), mostly too low. That missed our marks, but beat predicting no change between like cases. HSE06's isotropic hyperfine couplings were a median of 22% from 9 measured ones. That missed our marks, but beat predicting no change between like cases."}], "members": [{"member": "0%: a vacancy of O, with orthorhombic HfO₂", "note": "At mid-gap HSE06 has the charge +2 when bare, and 0 with the passivant. Bare: In HSE06 these atoms have left their sites in the clean stack, by up to 1.6 Å: in charge +1, Si169. The energies and levels of such a charge include that rearrangement. With the passivant: In HSE06's charge +2 the stack's own anions have bonded to each other (O98–O243), which takes two holes. A level that makes such a bond may be the stack's own, and the search reaches it beside only some defects.", "HSE06": 8.84, "HISS": 8.76, "r²SCAN": 9.94}, {"member": "50%: a vacancy of O, with orthorhombic Hf₀.₅Zr₀.₅O₂", "note": "At mid-gap HSE06 has the charge +2 when bare, and 0 with the passivant. With the passivant: In HSE06's charge +2 every held start rebonded, so that the defect left the site at which it was made, or spread into the glass. A level to a charge that stayed includes that rearrangement, which needn't be undone when the carrier returns. With the passivant: In HSE06's charge +2 the stack's own anions have bonded to each other (O121–O243), which takes two holes. A level that makes such a bond may be the stack's own, and the search reaches it beside only some defects.", "HSE06": 8.29, "HISS": 8.2, "r²SCAN": 9.37}], "agreement": {"margin": 0.05, "all methods": {"on_each_member's_sign": {"agree": 2, "disagree": 0}, "on_each_pair's_order": {"agree": 1, "disagree": 0}}, "HISS against HSE06": {"on_each_member's_sign": {"agree": 2, "disagree": 0}, "on_each_pair's_order": {"agree": 1, "disagree": 0}, "mean_difference": -0.085, "mean_absolute_difference_as_percent_of_the_mean_size": 1.0, "mean_absolute_difference_in_changes_between_members_as_percent_of_their_mean_size": 1.8}, "r²SCAN against HSE06": {"on_each_member's_sign": {"agree": 2, "disagree": 0}, "on_each_pair's_order": {"agree": 1, "disagree": 0}, "mean_difference": 1.09, "mean_absolute_difference_as_percent_of_the_mean_size": 12.7, "mean_absolute_difference_in_changes_between_members_as_percent_of_their_mean_size": 3.6}}}, {"quantity": "the energy that passivation takes up, in eV, with atoms exchanged with their elements and the Fermi level at mid-gap in the material that each member names", "methods_and_checks": [{"for": ["0%: a vacancy of O, with orthorhombic HfO₂"], "about": "Plane-wave PAW DFT, with waves that fade out about a cutoff of 510 eV and end at 561, the one k-point (¼, ¼, ¼) and 0.01 eV of Gaussian smearing. The meta-GGA r²SCAN and the screened hybrid HSE06 each relaxed all the atoms, at a fixed lattice. The learned potential PET-MAD proposed the forms. Each defect is in its lowest held charge, and a group such as OH is whole unless a note says otherwise. A layer's band edges are calculated apart, in the same functional on a k-mesh, and lined up by the potential at its inner atoms. They are the bulk material's, and lack a thin layer's confinement, though a monolayer's are those of the lone sheet. A crystal's have r²SCAN's shift from spin–orbit coupling, which nothing else has, and a glass's lie in the tails of its bands. Against 10 measured activation energies of H₂'s reaction with dangling bonds and of the H's loss, with zero-point terms, HSE06 was 0.35 eV off on average (16% of their size). That missed our marks, but beat predicting no change between like cases. The others' mean misses were: HISS 0.36 eV (17%), r²SCAN 0.39 eV (18%). At the Si and Ge of a channel, its barriers counted from H₂ in the gas were on average 0.33 eV too low (21%), and its energies to free an H atom 0.48 eV too high (18%). Some of the measured barriers count from H₂ dissolved in the oxide, which could move that first error by 0.1 eV (6%) either way. Those are all in Si, SiGe, SiC or SiO₂, and no other material's, passivant's or step's energy was checked. r²SCAN's anharmonic X–H stretches were on average 2.6% from 12 measured ones, some of them on free surfaces. That failed our check, as it did no better between like cases than predicting no change. Against 10 measured levels of dangling bonds at Si and SiC under SiO₂, HSE06 was 0.58 eV off on average (28% of the gap). That failed our check, as it did no better between like cases than predicting no change. On Si its +1/0 levels were on average 0.31 eV too low (28%), and its 0/−1 levels 0.13 eV too high (12%). On SiC those of a C adatom over a second-layer C, which may not be the measured centre, were 2.01 eV too high (62%). Against 46 measured levels of main-group defects in bulk crystals, placed in the middle of such stacks' channels, HSE06 gave a value for 43, and was 0.13 eV off on average (7% of the gap). That missed our marks, but beat predicting no change between like cases. Against 24 measured levels of transition metals placed likewise, HSE06 was 0.18 eV off on average (13% of the gap). That passed our check. Against 9 measured levels in insulators, which are less surely assigned, HSE06 gave a value for 7, and was 0.54 eV off on average (8% of the insulator's calculated gap), mostly too low. That missed our marks, but beat predicting no change between like cases. Against 36 measured valence offsets at insulators, HSE06 was 0.73 eV off on average (36% of their size), mostly too low. That missed our marks, but beat predicting no change between like cases. HSE06's isotropic hyperfine couplings were a median of 22% from 9 measured ones. That missed our marks, but beat predicting no change between like cases. For orthorhombic HfO₂(100) on amorphous SiO₂, the HSE06 barrier for holes from orthorhombic HfO₂ into amorphous SiO₂, as a mean over its interfaces, is 0.52 eV (52%) under the median of 2 laboratories' measurements."}, {"for": ["50%: a vacancy of O, with orthorhombic Hf₀.₅Zr₀.₅O₂"], "about": "Plane-wave PAW DFT, with waves that fade out about a cutoff of 510 eV and end at 561, the one k-point (¼, ¼, ¼) and 0.01 eV of Gaussian smearing. The meta-GGA r²SCAN and the screened hybrid HSE06 each relaxed all the atoms, at a fixed lattice. The learned potential PET-MAD proposed the forms. Each defect is in its lowest held charge, and a group such as OH is whole unless a note says otherwise. A layer's band edges are calculated apart, in the same functional on a k-mesh, and lined up by the potential at its inner atoms. They are the bulk material's, and lack a thin layer's confinement, though a monolayer's are those of the lone sheet. A crystal's have r²SCAN's shift from spin–orbit coupling, which nothing else has, and a glass's lie in the tails of its bands. Against 10 measured activation energies of H₂'s reaction with dangling bonds and of the H's loss, with zero-point terms, HSE06 was 0.35 eV off on average (16% of their size). That missed our marks, but beat predicting no change between like cases. The others' mean misses were: HISS 0.36 eV (17%), r²SCAN 0.39 eV (18%). At the Si and Ge of a channel, its barriers counted from H₂ in the gas were on average 0.33 eV too low (21%), and its energies to free an H atom 0.48 eV too high (18%). Some of the measured barriers count from H₂ dissolved in the oxide, which could move that first error by 0.1 eV (6%) either way. Those are all in Si, SiGe, SiC or SiO₂, and no other material's, passivant's or step's energy was checked. r²SCAN's anharmonic X–H stretches were on average 2.6% from 12 measured ones, some of them on free surfaces. That failed our check, as it did no better between like cases than predicting no change. Against 10 measured levels of dangling bonds at Si and SiC under SiO₂, HSE06 was 0.58 eV off on average (28% of the gap). That failed our check, as it did no better between like cases than predicting no change. On Si its +1/0 levels were on average 0.31 eV too low (28%), and its 0/−1 levels 0.13 eV too high (12%). On SiC those of a C adatom over a second-layer C, which may not be the measured centre, were 2.01 eV too high (62%). Against 46 measured levels of main-group defects in bulk crystals, placed in the middle of such stacks' channels, HSE06 gave a value for 43, and was 0.13 eV off on average (7% of the gap). That missed our marks, but beat predicting no change between like cases. Against 24 measured levels of transition metals placed likewise, HSE06 was 0.18 eV off on average (13% of the gap). That passed our check. Against 9 measured levels in insulators, which are less surely assigned, HSE06 gave a value for 7, and was 0.54 eV off on average (8% of the insulator's calculated gap), mostly too low. That missed our marks, but beat predicting no change between like cases. Against 36 measured valence offsets at insulators, HSE06 was 0.73 eV off on average (36% of their size), mostly too low. That missed our marks, but beat predicting no change between like cases. HSE06's isotropic hyperfine couplings were a median of 22% from 9 measured ones. That missed our marks, but beat predicting no change between like cases."}], "members": [{"member": "0%: a vacancy of O, with orthorhombic HfO₂", "note": "At mid-gap HSE06 has the charge +2 when bare, and 0 with the passivant. Bare: In HSE06 these atoms have left their sites in the clean stack, by up to 1.6 Å: in charge +1, Si169. The energies and levels of such a charge include that rearrangement. With the passivant: In HSE06's charge +2 the stack's own anions have bonded to each other (O98–O243), which takes two holes. A level that makes such a bond may be the stack's own, and the search reaches it beside only some defects.", "HSE06": -7.29, "HISS": -7.46, "r²SCAN": -8.22}, {"member": "50%: a vacancy of O, with orthorhombic Hf₀.₅Zr₀.₅O₂", "note": "At mid-gap HSE06 has the charge +2 when bare, and 0 with the passivant. With the passivant: In HSE06's charge +2 every held start rebonded, so that the defect left the site at which it was made, or spread into the glass. A level to a charge that stayed includes that rearrangement, which needn't be undone when the carrier returns. With the passivant: In HSE06's charge +2 the stack's own anions have bonded to each other (O121–O243), which takes two holes. A level that makes such a bond may be the stack's own, and the search reaches it beside only some defects.", "HSE06": -6.73, "HISS": -6.9, "r²SCAN": -7.66}], "agreement": {"margin": 0.05, "all methods": {"on_each_member's_sign": {"agree": 2, "disagree": 0}, "on_each_pair's_order": {"agree": 1, "disagree": 0}}, "HISS against HSE06": {"on_each_member's_sign": {"agree": 2, "disagree": 0}, "on_each_pair's_order": {"agree": 1, "disagree": 0}, "mean_difference": -0.17, "mean_absolute_difference_as_percent_of_the_mean_size": 2.4, "mean_absolute_difference_in_changes_between_members_as_percent_of_their_mean_size": 0.0}, "r²SCAN against HSE06": {"on_each_member's_sign": {"agree": 2, "disagree": 0}, "on_each_pair's_order": {"agree": 1, "disagree": 0}, "mean_difference": -0.93, "mean_absolute_difference_as_percent_of_the_mean_size": 13.3, "mean_absolute_difference_in_changes_between_members_as_percent_of_their_mean_size": 0.0}}}, {"quantity": "the level +2/+1 with the passivant, in eV over the valence edge of the material that each member names", "methods_and_checks": [{"for": ["0%: a vacancy of O, with orthorhombic HfO₂"], "about": "Plane-wave PAW DFT, with waves that fade out about a cutoff of 510 eV and end at 561, the one k-point (¼, ¼, ¼) and 0.01 eV of Gaussian smearing. The meta-GGA r²SCAN and the screened hybrid HSE06 each relaxed all the atoms, at a fixed lattice. The learned potential PET-MAD proposed the forms. Each defect is in its lowest held charge, and a group such as OH is whole unless a note says otherwise. A layer's band edges are calculated apart, in the same functional on a k-mesh, and lined up by the potential at its inner atoms. They are the bulk material's, and lack a thin layer's confinement, though a monolayer's are those of the lone sheet. A crystal's have r²SCAN's shift from spin–orbit coupling, which nothing else has, and a glass's lie in the tails of its bands. Against 10 measured activation energies of H₂'s reaction with dangling bonds and of the H's loss, with zero-point terms, HSE06 was 0.35 eV off on average (16% of their size). That missed our marks, but beat predicting no change between like cases. The others' mean misses were: HISS 0.36 eV (17%), r²SCAN 0.39 eV (18%). At the Si and Ge of a channel, its barriers counted from H₂ in the gas were on average 0.33 eV too low (21%), and its energies to free an H atom 0.48 eV too high (18%). Some of the measured barriers count from H₂ dissolved in the oxide, which could move that first error by 0.1 eV (6%) either way. Those are all in Si, SiGe, SiC or SiO₂, and no other material's, passivant's or step's energy was checked. r²SCAN's anharmonic X–H stretches were on average 2.6% from 12 measured ones, some of them on free surfaces. That failed our check, as it did no better between like cases than predicting no change. Against 10 measured levels of dangling bonds at Si and SiC under SiO₂, HSE06 was 0.58 eV off on average (28% of the gap). That failed our check, as it did no better between like cases than predicting no change. On Si its +1/0 levels were on average 0.31 eV too low (28%), and its 0/−1 levels 0.13 eV too high (12%). On SiC those of a C adatom over a second-layer C, which may not be the measured centre, were 2.01 eV too high (62%). Against 46 measured levels of main-group defects in bulk crystals, placed in the middle of such stacks' channels, HSE06 gave a value for 43, and was 0.13 eV off on average (7% of the gap). That missed our marks, but beat predicting no change between like cases. Against 24 measured levels of transition metals placed likewise, HSE06 was 0.18 eV off on average (13% of the gap). That passed our check. Against 9 measured levels in insulators, which are less surely assigned, HSE06 gave a value for 7, and was 0.54 eV off on average (8% of the insulator's calculated gap), mostly too low. That missed our marks, but beat predicting no change between like cases. Against 36 measured valence offsets at insulators, HSE06 was 0.73 eV off on average (36% of their size), mostly too low. That missed our marks, but beat predicting no change between like cases. HSE06's isotropic hyperfine couplings were a median of 22% from 9 measured ones. That missed our marks, but beat predicting no change between like cases. For orthorhombic HfO₂(100) on amorphous SiO₂, the HSE06 barrier for holes from orthorhombic HfO₂ into amorphous SiO₂, as a mean over its interfaces, is 0.52 eV (52%) under the median of 2 laboratories' measurements."}, {"for": ["50%: a vacancy of O, with orthorhombic Hf₀.₅Zr₀.₅O₂"], "about": "Plane-wave PAW DFT, with waves that fade out about a cutoff of 510 eV and end at 561, the one k-point (¼, ¼, ¼) and 0.01 eV of Gaussian smearing. The meta-GGA r²SCAN and the screened hybrid HSE06 each relaxed all the atoms, at a fixed lattice. The learned potential PET-MAD proposed the forms. Each defect is in its lowest held charge, and a group such as OH is whole unless a note says otherwise. A layer's band edges are calculated apart, in the same functional on a k-mesh, and lined up by the potential at its inner atoms. They are the bulk material's, and lack a thin layer's confinement, though a monolayer's are those of the lone sheet. A crystal's have r²SCAN's shift from spin–orbit coupling, which nothing else has, and a glass's lie in the tails of its bands. Against 10 measured activation energies of H₂'s reaction with dangling bonds and of the H's loss, with zero-point terms, HSE06 was 0.35 eV off on average (16% of their size). That missed our marks, but beat predicting no change between like cases. The others' mean misses were: HISS 0.36 eV (17%), r²SCAN 0.39 eV (18%). At the Si and Ge of a channel, its barriers counted from H₂ in the gas were on average 0.33 eV too low (21%), and its energies to free an H atom 0.48 eV too high (18%). Some of the measured barriers count from H₂ dissolved in the oxide, which could move that first error by 0.1 eV (6%) either way. Those are all in Si, SiGe, SiC or SiO₂, and no other material's, passivant's or step's energy was checked. r²SCAN's anharmonic X–H stretches were on average 2.6% from 12 measured ones, some of them on free surfaces. That failed our check, as it did no better between like cases than predicting no change. Against 10 measured levels of dangling bonds at Si and SiC under SiO₂, HSE06 was 0.58 eV off on average (28% of the gap). That failed our check, as it did no better between like cases than predicting no change. On Si its +1/0 levels were on average 0.31 eV too low (28%), and its 0/−1 levels 0.13 eV too high (12%). On SiC those of a C adatom over a second-layer C, which may not be the measured centre, were 2.01 eV too high (62%). Against 46 measured levels of main-group defects in bulk crystals, placed in the middle of such stacks' channels, HSE06 gave a value for 43, and was 0.13 eV off on average (7% of the gap). That missed our marks, but beat predicting no change between like cases. Against 24 measured levels of transition metals placed likewise, HSE06 was 0.18 eV off on average (13% of the gap). That passed our check. Against 9 measured levels in insulators, which are less surely assigned, HSE06 gave a value for 7, and was 0.54 eV off on average (8% of the insulator's calculated gap), mostly too low. That missed our marks, but beat predicting no change between like cases. Against 36 measured valence offsets at insulators, HSE06 was 0.73 eV off on average (36% of their size), mostly too low. That missed our marks, but beat predicting no change between like cases. HSE06's isotropic hyperfine couplings were a median of 22% from 9 measured ones. That missed our marks, but beat predicting no change between like cases."}], "members": [{"member": "0%: a vacancy of O, with orthorhombic HfO₂", "note": "In HSE06 these two charges are never the lowest together. Bare: In HSE06 these atoms have left their sites in the clean stack, by up to 1.6 Å: in charge +1, Si169. The energies and levels of such a charge include that rearrangement. With the passivant: In HSE06's charge +2 the stack's own anions have bonded to each other (O98–O243), which takes two holes. A level that makes such a bond may be the stack's own, and the search reaches it beside only some defects.", "HSE06": 1.76, "HISS": 2.35, "TASK": 0.67, "r²SCAN": 0.73}, {"member": "50%: a vacancy of O, with orthorhombic Hf₀.₅Zr₀.₅O₂", "note": "With the passivant: In HSE06's charge +2 every held start rebonded, so that the defect left the site at which it was made, or spread into the glass. A level to a charge that stayed includes that rearrangement, which needn't be undone when the carrier returns. With the passivant: In HSE06's charge +2 the stack's own anions have bonded to each other (O121–O243), which takes two holes. A level that makes such a bond may be the stack's own, and the search reaches it beside only some defects.", "HSE06": 1.07, "HISS": 1.67, "TASK": -0.32, "r²SCAN": 0.14}], "agreement": {"margin": 0.05, "HISS against HSE06": {"on_each_member's_sign": {"agree": 2, "disagree": 0}, "on_each_pair's_order": {"agree": 1, "disagree": 0}, "mean_difference": 0.595, "mean_absolute_difference_as_percent_of_the_mean_size": 42.0, "mean_absolute_difference_in_changes_between_members_as_percent_of_their_mean_size": 1.4}, "TASK against HSE06": {"on_each_member's_sign": {"agree": 1, "disagree": 1}, "on_each_pair's_order": {"agree": 1, "disagree": 0}, "mean_difference": -1.24, "mean_absolute_difference_as_percent_of_the_mean_size": 87.6, "mean_absolute_difference_in_changes_between_members_as_percent_of_their_mean_size": 43.5}, "r²SCAN against HSE06": {"on_each_member's_sign": {"agree": 2, "disagree": 0}, "on_each_pair's_order": {"agree": 1, "disagree": 0}, "mean_difference": -0.98, "mean_absolute_difference_as_percent_of_the_mean_size": 69.3, "mean_absolute_difference_in_changes_between_members_as_percent_of_their_mean_size": 14.5}}}, {"quantity": "the level +1/0 with the passivant, in eV over the valence edge of the material that each member names", "methods_and_checks": [{"for": ["0%: a vacancy of O, with orthorhombic HfO₂"], "about": "Plane-wave PAW DFT, with waves that fade out about a cutoff of 510 eV and end at 561, the one k-point (¼, ¼, ¼) and 0.01 eV of Gaussian smearing. The meta-GGA r²SCAN and the screened hybrid HSE06 each relaxed all the atoms, at a fixed lattice. The learned potential PET-MAD proposed the forms. Each defect is in its lowest held charge, and a group such as OH is whole unless a note says otherwise. A layer's band edges are calculated apart, in the same functional on a k-mesh, and lined up by the potential at its inner atoms. They are the bulk material's, and lack a thin layer's confinement, though a monolayer's are those of the lone sheet. A crystal's have r²SCAN's shift from spin–orbit coupling, which nothing else has, and a glass's lie in the tails of its bands. Against 10 measured activation energies of H₂'s reaction with dangling bonds and of the H's loss, with zero-point terms, HSE06 was 0.35 eV off on average (16% of their size). That missed our marks, but beat predicting no change between like cases. The others' mean misses were: HISS 0.36 eV (17%), r²SCAN 0.39 eV (18%). At the Si and Ge of a channel, its barriers counted from H₂ in the gas were on average 0.33 eV too low (21%), and its energies to free an H atom 0.48 eV too high (18%). Some of the measured barriers count from H₂ dissolved in the oxide, which could move that first error by 0.1 eV (6%) either way. Those are all in Si, SiGe, SiC or SiO₂, and no other material's, passivant's or step's energy was checked. r²SCAN's anharmonic X–H stretches were on average 2.6% from 12 measured ones, some of them on free surfaces. That failed our check, as it did no better between like cases than predicting no change. Against 10 measured levels of dangling bonds at Si and SiC under SiO₂, HSE06 was 0.58 eV off on average (28% of the gap). That failed our check, as it did no better between like cases than predicting no change. On Si its +1/0 levels were on average 0.31 eV too low (28%), and its 0/−1 levels 0.13 eV too high (12%). On SiC those of a C adatom over a second-layer C, which may not be the measured centre, were 2.01 eV too high (62%). Against 46 measured levels of main-group defects in bulk crystals, placed in the middle of such stacks' channels, HSE06 gave a value for 43, and was 0.13 eV off on average (7% of the gap). That missed our marks, but beat predicting no change between like cases. Against 24 measured levels of transition metals placed likewise, HSE06 was 0.18 eV off on average (13% of the gap). That passed our check. Against 9 measured levels in insulators, which are less surely assigned, HSE06 gave a value for 7, and was 0.54 eV off on average (8% of the insulator's calculated gap), mostly too low. That missed our marks, but beat predicting no change between like cases. Against 36 measured valence offsets at insulators, HSE06 was 0.73 eV off on average (36% of their size), mostly too low. That missed our marks, but beat predicting no change between like cases. HSE06's isotropic hyperfine couplings were a median of 22% from 9 measured ones. That missed our marks, but beat predicting no change between like cases. For orthorhombic HfO₂(100) on amorphous SiO₂, the HSE06 barrier for holes from orthorhombic HfO₂ into amorphous SiO₂, as a mean over its interfaces, is 0.52 eV (52%) under the median of 2 laboratories' measurements."}, {"for": ["50%: a vacancy of O, with orthorhombic Hf₀.₅Zr₀.₅O₂"], "about": "Plane-wave PAW DFT, with waves that fade out about a cutoff of 510 eV and end at 561, the one k-point (¼, ¼, ¼) and 0.01 eV of Gaussian smearing. The meta-GGA r²SCAN and the screened hybrid HSE06 each relaxed all the atoms, at a fixed lattice. The learned potential PET-MAD proposed the forms. Each defect is in its lowest held charge, and a group such as OH is whole unless a note says otherwise. A layer's band edges are calculated apart, in the same functional on a k-mesh, and lined up by the potential at its inner atoms. They are the bulk material's, and lack a thin layer's confinement, though a monolayer's are those of the lone sheet. A crystal's have r²SCAN's shift from spin–orbit coupling, which nothing else has, and a glass's lie in the tails of its bands. Against 10 measured activation energies of H₂'s reaction with dangling bonds and of the H's loss, with zero-point terms, HSE06 was 0.35 eV off on average (16% of their size). That missed our marks, but beat predicting no change between like cases. The others' mean misses were: HISS 0.36 eV (17%), r²SCAN 0.39 eV (18%). At the Si and Ge of a channel, its barriers counted from H₂ in the gas were on average 0.33 eV too low (21%), and its energies to free an H atom 0.48 eV too high (18%). Some of the measured barriers count from H₂ dissolved in the oxide, which could move that first error by 0.1 eV (6%) either way. Those are all in Si, SiGe, SiC or SiO₂, and no other material's, passivant's or step's energy was checked. r²SCAN's anharmonic X–H stretches were on average 2.6% from 12 measured ones, some of them on free surfaces. That failed our check, as it did no better between like cases than predicting no change. Against 10 measured levels of dangling bonds at Si and SiC under SiO₂, HSE06 was 0.58 eV off on average (28% of the gap). That failed our check, as it did no better between like cases than predicting no change. On Si its +1/0 levels were on average 0.31 eV too low (28%), and its 0/−1 levels 0.13 eV too high (12%). On SiC those of a C adatom over a second-layer C, which may not be the measured centre, were 2.01 eV too high (62%). Against 46 measured levels of main-group defects in bulk crystals, placed in the middle of such stacks' channels, HSE06 gave a value for 43, and was 0.13 eV off on average (7% of the gap). That missed our marks, but beat predicting no change between like cases. Against 24 measured levels of transition metals placed likewise, HSE06 was 0.18 eV off on average (13% of the gap). That passed our check. Against 9 measured levels in insulators, which are less surely assigned, HSE06 gave a value for 7, and was 0.54 eV off on average (8% of the insulator's calculated gap), mostly too low. That missed our marks, but beat predicting no change between like cases. Against 36 measured valence offsets at insulators, HSE06 was 0.73 eV off on average (36% of their size), mostly too low. That missed our marks, but beat predicting no change between like cases. HSE06's isotropic hyperfine couplings were a median of 22% from 9 measured ones. That missed our marks, but beat predicting no change between like cases."}], "members": [{"member": "0%: a vacancy of O, with orthorhombic HfO₂", "note": "In HSE06 these two charges are never the lowest together. Bare: In HSE06 these atoms have left their sites in the clean stack, by up to 1.6 Å: in charge +1, Si169. The energies and levels of such a charge include that rearrangement. With the passivant: In HSE06's charge +2 the stack's own anions have bonded to each other (O98–O243), which takes two holes. A level that makes such a bond may be the stack's own, and the search reaches it beside only some defects.", "HSE06": 1.16, "HISS": 1.7, "TASK": 0.37, "r²SCAN": 0.49}, {"member": "50%: a vacancy of O, with orthorhombic Hf₀.₅Zr₀.₅O₂", "note": "With the passivant: In HSE06's charge +2 every held start rebonded, so that the defect left the site at which it was made, or spread into the glass. A level to a charge that stayed includes that rearrangement, which needn't be undone when the carrier returns. With the passivant: In HSE06's charge +2 the stack's own anions have bonded to each other (O121–O243), which takes two holes. A level that makes such a bond may be the stack's own, and the search reaches it beside only some defects.", "HSE06": 1.11, "HISS": 1.64, "TASK": 0.31, "r²SCAN": 0.46}], "agreement": {"margin": 0.05, "HISS against HSE06": {"on_each_member's_sign": {"agree": 2, "disagree": 0}, "on_each_pair's_order": {"agree": 0, "disagree": 0, "too_close_to_tell": 1}, "mean_difference": 0.535, "mean_absolute_difference_as_percent_of_the_mean_size": 47.1, "mean_absolute_difference_in_changes_between_members_as_percent_of_their_mean_size": null}, "TASK against HSE06": {"on_each_member's_sign": {"agree": 2, "disagree": 0}, "on_each_pair's_order": {"agree": 0, "disagree": 0, "too_close_to_tell": 1}, "mean_difference": -0.795, "mean_absolute_difference_as_percent_of_the_mean_size": 70.0, "mean_absolute_difference_in_changes_between_members_as_percent_of_their_mean_size": null}, "r²SCAN against HSE06": {"on_each_member's_sign": {"agree": 2, "disagree": 0}, "on_each_pair's_order": {"agree": 0, "disagree": 0, "too_close_to_tell": 1}, "mean_difference": -0.66, "mean_absolute_difference_as_percent_of_the_mean_size": 58.1, "mean_absolute_difference_in_changes_between_members_as_percent_of_their_mean_size": null}}}]}